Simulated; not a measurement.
{"formula": "LiOsCl6", "space_group": "C2/m", "property": "effective masses", "method": {"name": "r²SCAN+rVV10 without spin–orbit coupling or phonons, as the bare bands' conductivity masses, averaged over each edge's carriers at 300 K", "program": "The DFT code and BoltzTraP2 26.3.1"}, "notes": ["A carrier's mass is the harmonic mean over directions.", "The distance to the next band is the least at one k-point, among the states within 0.1 eV of the edge.", "The masses are averaged over magnetic domains.", "Spin–orbit coupling on its heavy atoms can change the masses markedly.", "The moments are held in their order, which a real crystal may have lost at 300 K. Another order, even of nearly the same energy, can halve or double a heavy mass.", "Values are capped at 50 mₑ. A heavier mass is only rough, and the interpolation's noise can make it far too light.", "The remaining notes are on the crystal's structure and ground state.", "Without a U, the gap in r²SCAN+rVV10 of a compound with moments on an open d shell can be several times too narrow.", "The magnetic orders were compared without spin–orbit coupling, which is strong on Os, and can change which is lowest.", "r²SCAN+rVV10 can choose the wrong magnetic order, or give one to a crystal that really has none."], "caution": "Some of these results are doubtful; see the notes after them.", "structure": {"cell": {"a": 6.132, "b": 10.505, "c": 6.065, "beta": 110.63}, "sites": [["Li", "2a", 0, 0, 0], ["Os", "2d", 0, 0.5, 0.5], ["Cl", "4i", 0.269, 0, 0.725], ["Cl", "8j", 0.2328, 0.3444, 0.7404]], "relaxed_in": "r²SCAN+rVV10", "starting_structure": "a calculated one from the Alexandria database"}, "values": {"electron_mass_mₑ": 3.6, "electron_masses_by_direction_mₑ": {"along [101]": 1.5, "along [10−1]": 12, "along b": 13}, "electron_mass_within_layers_mₑ": 2.6, "electron_density_of_states_mass_mₑ": 5.1, "effective_density_of_conduction_states_at_300_K_per_cm3": 2.9e+20, "distance_to_the_next_conduction_band_of_its_spin_eV": 0.21, "hole_mass_mₑ": 1.5, "hole_masses_by_direction_mₑ": {"at 8° from [10−1]": 0.92, "at 8° from [101]": 1.2, "along b": "over 50"}, "hole_mass_within_layers_mₑ": 1.0, "hole_density_of_states_mass_mₑ": 3.0, "effective_density_of_valence_states_at_300_K_per_cm3": 1.3e+20, "distance_to_the_next_valence_band_of_its_spin_eV": 0.08}, "ground_state": {"method": "r²SCAN+rVV10", "program": "dft", "energy_above_hull_meV_per_atom": 11, "magnetic_order": "antiferromagnetic"}, "notes_on_the_results": {"notes": ["Holes: 0.92 mₑ at 8° from [10−1], 1.17 at 8° from [101] and 68 along b, with a harmonic mean of 1.54. Within the layers the mass runs from 0.92 mₑ at 8° from [10−1] to 1.17 at 8° from [101], with a harmonic mean of 1.03. Their density-of-states mass, with all bands and valleys, is 3.01 mₑ. At the edge's own wavevector, the next band of its spin lies 0.16 eV lower. Among the states within 0.1 eV of the edge, that vertical distance falls to about 0.08 eV.", "The gap of these bands, 0.89 eV, is well under HSE06's, 1.82, so their edges may be other states than the real ones, or have other shapes.", "The magnetic cell is twice as large as the crystal's primitive cell. That folds the bands, so the next band can be the same one, brought from another wavevector.", "The remaining notes are on the crystal's structure and ground state.", "In its magnetic order, a distortion strains the crystal by up to 0.2%, which is averaged out in the structure that is given."], "on_the_method": {"known_error": "We have no test on magnets or on bands as narrow as its electrons', whose masses depend strongly on the functional, and whose real carriers often hop as small polarons."}}, "run_times": {"this_property": ["r²SCAN+rVV10 single point with band energies, 5 runs (16 atoms, 108 k-points, spin-polarised): from 32 s (bands at 301 k-points) to 61 s (bands at 261 k-points) on 16 vCPUs, summing to 4.1 min.", "BoltzTraP2, band interpolation and Boltzmann transport (16 atoms, 12 bands, 598 irreducible k-points): 10 s on 4 vCPUs (AMD EPYC).", "Together these used 67 vCPU-minutes."]}}